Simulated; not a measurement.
{"material": "amorphous La₁O₁.₂₉N₀.₁₄ on monolayer MoS₂", "family": "amorphous insulators on monolayer channels", "design": {"channel": "MoS2", "host": "La", "guest": null, "share": 0.2, "nitrogen": 0.1}, "what": "one periodic stack of partly crystallised La₁O₁.₂₉N₀.₁₄ and monolayer MoS₂, with two interfaces", "formula": "La40Mo12H8N6O55S24", "method": "A stack is periodic, with one perfect trigonal prismatic sheet of 12 formula units between the two faces of a film of the insulator. The film was melted and quenched alone by the learned potential PET-MAD, with every mass set to 25 u, and four hydrogens on each face, which extra anions balance (two H₂O in an oxide). Restraints kept it within 21 Å, the anions apart, and each hydrogen on an anion near its face. That potential, with D3's dispersion, laid the sheet on the film and set the stack's height. Then r²SCAN+rVV10 relaxed its atoms for up to about eight steps at Γ, and r²SCAN at one other k-point lined up the sheet and the film's middle by the potentials at their atoms. The insulator's edges are medians over 6 cells of the glass alone, which PET-MAD quenched and r²SCAN relaxed. They are from PBE0 with 1/ε∞ of exact exchange, in one snapshot of PET-MAD's zero-point and 300 K vibrations. The sheet is cut from the 2H crystal, as r²SCAN+rVV10 relaxes that. Its edges are the free sheet's in HSE06, each moved as spin–orbit coupling moves r²SCAN's. The code is our DFT code, but for the crystal, the spin–orbit shifts and the glass's ε∞, which are VASP's.", "check_against_measurements": {"summary": "This method failed its check, against 20 barriers for holes by photoemission on MoS₂ and WS₂ of one or more layers. A change of insulator was 1.31 eV off (root mean square), where 0.5 was allowed and predicting no change gives 1.28. The values were 1.0 eV off, and the worst, one each of TiO₂ and ZnO, 2.5 eV. Three changes of channel on silica were 0.95 eV off, against 0.57. Six conduction edges by internal photoemission were from 0.4 eV too low to 1.4 eV too high. These figures are from before hydrogen was tethered to the anions in the melt. The channel's gap, which the barrier for electrons subtracts, is unchecked, as are the density, the permittivity and the bonds.", "properties": {}}, "caveats": ["The barriers rest on the dipoles of the film's faces, which the potential and the assumed amount of hydrogen set, and the standard errors leave that out. The potential feels no long-range field, and nothing keeps a film unpolarised. So a stack's barriers are for the film's middle, between faces whose own can differ by 2 eV. An insulator that is grown on a sheet may meet it quite differently, and its screening of the sheet's gap isn't included.", "A stack has a gap if r²SCAN gives it over 0.3 eV at its one k-point. The others are averaged in, and the mean is unsound if they are the majority.", "By our own rule, a cell is partly crystallised if its cations' strongest Bragg peak is over half a perfect crystal's. Glassy ones have 0.15 to 0.4 of it, and some lie between.", "The hybrid's gaps of these glasses can miss those of real films by about 2 eV either way. Silica's is 9.9 eV against a measured 8.9 (Afanas'ev and Stesmans, 2000).", "The quick quench leaves defects in some films, such as molecules of water, or silicon with under four anions."], "this_stack": {"electron_barrier_ev": null, "hole_barrier_ev": null, "r2scan_gap_at_one_k_point_ev": 0.049}, "mean_of_all_stacks": {"electron_barrier_ev": null, "hole_barrier_ev": null, "percent_with_a_gap": 0.0}, "partly_crystallised": true, "strongest_bragg_peak_of_the_cations": 0.517, "closest_pair_across_without_hydrogen": {"atoms": "S–O", "angstrom": 3.0}, "hydrogens_on_no_anion": 0, "oxygens_with_two_or_more_hydrogens": 0, "quench_ps": 15.0, "structure_from_learned_potential": {"lattice_angstrom": [[11.0, 0.0, 0.0], [-5.5, 9.526, 0.0], [0.0, 0.0, 25.012]], "sites_fractional": [["Mo", 0.1763, 0.6777, 0.0622], ["S", 0.8404, 0.343, 0.0009], ["S", 0.8425, 0.3471, 0.1253], ["Mo", 0.3435, 0.013, 0.0631], ["S", 0.0097, 0.6789, 0.9998], ["S", 0.0113, 0.6814, 0.1226], ["Mo", 0.1738, 0.1785, 0.0619], ["S", 0.8402, 0.8462, 0.9996], ["S", 0.8427, 0.8453, 0.1251], ["Mo", 0.3412, 0.5122, 0.0628], ["S", 0.0063, 0.1791, 0.0007], ["S", 0.0088, 0.1801, 0.1245], ["Mo", 0.508, 0.845, 0.0643], ["S", 0.1743, 0.5104, 0.0], ["S", 0.1743, 0.5119, 0.1252], ["Mo", 0.5078, 0.3441, 0.0627], ["S", 0.1767, 0.0114, 0.0002], ["S", 0.1741, 0.0118, 0.1238], ["Mo", 0.6754, 0.6813, 0.063], ["S", 0.3422, 0.3454, 1.0], ["S", 0.3406, 0.3438, 0.1242], ["Mo", 0.8418, 0.0114, 0.0632], ["S", 0.5082, 0.6802, 0.0012], ["S", 0.5084, 0.6784, 0.1257], ["Mo", 0.6743, 0.1795, 0.0639], ["S", 0.3438, 0.8468, 0.0015], ["S", 0.3401, 0.845, 0.1255], ["Mo", 0.8413, 0.5119, 0.0624], ["S", 0.5096, 0.1786, 0.0008], ["S", 0.5079, 0.1794, 0.1258], ["Mo", 0.0068, 0.8458, 0.0615], ["S", 0.673, 0.5138, 0.001], ["S", 0.6736, 0.5127, 0.1245], ["Mo", 0.0083, 0.3458, 0.0629], ["S", 0.6741, 0.0128, 0.0027], ["S", 0.6755, 0.013, 0.1259], ["O", 0.7688, 0.5125, 0.5491], ["O", 0.3575, 0.8753, 0.2796], ["La", 0.8284, 0.2038, 0.8139], ["La", 0.0078, 0.3208, 0.3887], ["La", 0.6031, 0.9168, 0.5834], ["La", 0.9473, 0.46, 0.2815], ["N", 0.907, 0.1126, 0.7504], ["O", 0.0846, 0.6998, 0.3081], ["O", 0.4041, 0.1628, 0.4748], ["O", 0.187, 0.943, 0.591], ["O", 0.7388, 0.3079, 0.7335], ["O", 0.4111, 0.4739, 0.2454], ["O", 0.658, 0.8012, 0.7489], ["O", 0.9452, 0.4706, 0.8253], ["N", 0.4909, 0.4157, 0.357], ["La", 0.9639, 0.7007, 0.5932], ["La", 0.2794, 0.2727, 0.3058], ["O", 0.1545, 0.2257, 0.3854], ["La", 0.827, 0.5077, 0.8916], ["O", 0.5989, 0.3556, 0.8744], ["O", 0.6946, 0.9912, 0.6655], ["La", 0.5162, 0.9048, 0.7317], ["O", 0.944, 0.8108, 0.7523], ["La", 0.8518, 0.5663, 0.7469], ["O", 0.9075, 0.4771, 0.3714], ["O", 0.6976, 0.3533, 0.291], ["La", 0.8658, 0.9762, 0.3141], ["La", 0.2144, 0.1789, 0.6053], ["O", 0.3599, 0.1331, 0.2706], ["O", 0.7627, 0.7114, 0.3264], ["O", 0.5854, 0.0435, 0.8078], ["O", 0.5616, 0.092, 0.3697], ["La", 0.4731, 0.1766, 0.8112], ["La", 0.8462, 0.9036, 0.6899], ["O", 0.424, 0.669, 0.5889], ["N", 0.4637, 0.5338, 0.4884], ["O", 0.6479, 0.9149, 0.2704], ["La", 0.1844, 0.9093, 0.7095], ["O", 0.2372, 0.8007, 0.7796], ["La", 0.2981, 0.3002, 0.4572], ["O", 0.0932, 0.142, 0.5196], ["O", 0.6891, 0.5389, 0.6804], ["La", 0.5315, 0.9138, 0.8888], ["La", 0.9643, 0.2724, 0.5321], ["O", 0.8701, 0.1918, 0.3187], ["O", 0.0465, 0.6614, 0.674], ["La", 0.1684, 0.9131, 0.2568], ["La", 0.2885, 0.7142, 0.3463], ["N", 0.0546, 0.0682, 0.8835], ["N", 0.7943, 0.2909, 0.4677], ["O", 0.4619, 0.3126, 0.5851], ["O", 0.3607, 0.324, 0.6901], ["La", 0.5551, 0.086, 0.2793], ["O", 0.0747, 0.3107, 0.6147], ["La", 0.7942, 0.833, 0.8283], ["La", 0.506, 0.5559, 0.7331], ["La", 0.6404, 0.5268, 0.2697], ["O", 0.6933, 0.2118, 0.6068], ["La", 0.6541, 0.3375, 0.3852], ["O", 0.0056, 0.7927, 0.4992], ["La", 0.4869, 0.4986, 0.8732], ["O", 0.09, 0.0528, 0.6779], ["O", 0.0667, 0.9453, 0.3326], ["O", 0.7778, 0.8066, 0.5846], ["O", 0.7732, 0.0365, 0.5215], ["O", 0.4619, 0.9185, 0.5124], ["O", 0.5688, 0.7312, 0.8678], ["O", 0.2351, 0.0682, 0.7893], ["O", 0.1562, 0.4772, 0.3249], ["N", 0.3289, 0.4375, 0.8052], ["O", 0.9165, 0.731, 0.874], ["O", 0.2611, 0.7113, 0.8804], ["La", 0.5785, 0.5632, 0.5694], ["O", 0.7763, 0.0264, 0.873], ["La", 0.2555, 0.9316, 0.5005], ["La", 0.9668, 0.7375, 0.3739], ["La", 0.6167, 0.2643, 0.5293], ["O", 0.4308, 0.0589, 0.7072], ["O", 0.0348, 0.046, 0.2413], ["O", 0.0859, 0.4156, 0.7211], ["O", 0.6671, 0.5716, 0.8022], ["O", 0.7887, 0.9141, 0.4155], ["O", 0.7655, 0.5768, 0.4311], ["O", 0.3619, 0.6661, 0.7149], ["La", 0.9409, 0.5483, 0.4741], ["La", 0.5995, 0.6376, 0.4046], ["La", 0.6286, 0.9969, 0.4357], ["O", 0.8768, 0.6145, 0.2337], ["O", 0.0888, 0.5891, 0.5582], ["La", 0.8719, 0.2417, 0.6783], ["La", 0.1966, 0.5599, 0.643], ["O", 0.1409, 0.4157, 0.4725], ["La", 0.8949, 0.9224, 0.4986], ["La", 0.1629, 0.8778, 0.854], ["La", 0.1984, 0.5708, 0.7926], ["O", 0.4634, 0.756, 0.4147], ["La", 0.3234, 0.6446, 0.4948], ["O", 0.1769, 0.7303, 0.4324], ["O", 0.3879, 0.0238, 0.8788], ["La", 0.1662, 0.2272, 0.7504], ["La", 0.5598, 0.2816, 0.6675], ["H", 0.8735, 0.608, 0.1954], ["H", 0.3746, 0.4811, 0.2115], ["H", 0.0127, 0.0705, 0.2072], ["H", 0.5818, 0.8397, 0.2481], ["H", 0.1297, 0.1619, 0.8686], ["H", 0.2397, 0.6632, 0.9143], ["H", 0.9629, 0.0724, 0.8871], ["H", 0.0841, 0.0678, 0.9221]]}, "structure_after_r2scan": {"lattice_angstrom": [[11.0, 0.0, 0.0], [-5.5, 9.526, 0.0], [0.0, 0.0, 25.012]], "sites_fractional": [["Mo", 0.169, 0.6879, 0.0619], ["S", 0.8332, 0.3551, 0.9998], ["S", 0.8341, 0.3562, 0.1247], ["Mo", 0.3358, 0.0231, 0.0623], ["S", 0.0024, 0.6881, 0.9993], ["S", 0.0047, 0.6918, 0.123], ["Mo", 0.1664, 0.1881, 0.0614], ["S", 0.8333, 0.856, 0.9991], ["S", 0.8353, 0.8558, 0.1248], ["Mo", 0.3334, 0.5208, 0.0622], ["S", 0.9986, 0.188, 0.9997], ["S", 0.0004, 0.1884, 0.1239], ["Mo", 0.5005, 0.8557, 0.0632], ["S", 0.1671, 0.5201, 0.9999], ["S", 0.1676, 0.5213, 0.1248], ["Mo", 0.4995, 0.3529, 0.0617], ["S", 0.1684, 0.0212, 0.9996], ["S", 0.1665, 0.0214, 0.1238], ["Mo", 0.669, 0.6913, 0.0625], ["S", 0.3338, 0.3545, 0.9991], ["S", 0.3324, 0.3528, 0.1239], ["Mo", 0.8333, 0.0207, 0.0623], ["S", 0.501, 0.6892, 0.9999], ["S", 0.5004, 0.6879, 0.1248], ["Mo", 0.6652, 0.1893, 0.0625], ["S", 0.3352, 0.8563, 0.0005], ["S", 0.3335, 0.8554, 0.1251], ["Mo", 0.8349, 0.5232, 0.0622], ["S", 0.5, 0.1878, 0.9993], ["S", 0.5002, 0.1889, 0.1252], ["Mo", 0.9994, 0.8549, 0.0611], ["S", 0.6667, 0.5234, 0.0003], ["S", 0.6654, 0.5213, 0.1239], ["Mo", 0.0007, 0.3555, 0.0622], ["S", 0.6666, 0.0228, 0.0008], ["S", 0.6674, 0.0232, 0.125], ["O", 0.7821, 0.5178, 0.5465], ["O", 0.3593, 0.8647, 0.2775], ["La", 0.8232, 0.1997, 0.8195], ["La", 0.0016, 0.3123, 0.3879], ["La", 0.5901, 0.9511, 0.589], ["La", 0.944, 0.4673, 0.282], ["N", 0.9049, 0.1055, 0.7618], ["O", 0.0834, 0.6993, 0.3063], ["O", 0.4289, 0.1945, 0.4704], ["O", 0.2006, 0.9586, 0.5744], ["O", 0.7455, 0.2905, 0.735], ["O", 0.403, 0.4628, 0.2437], ["O", 0.6732, 0.7767, 0.7444], ["O", 0.945, 0.4908, 0.8265], ["N", 0.4906, 0.4138, 0.3594], ["La", 0.9933, 0.7146, 0.5822], ["La", 0.2674, 0.2544, 0.3056], ["O", 0.1496, 0.2189, 0.3852], ["La", 0.7994, 0.522, 0.8831], ["O", 0.5584, 0.3477, 0.8905], ["O", 0.7169, 0.972, 0.6646], ["La", 0.5287, 0.8814, 0.7375], ["O", 0.9698, 0.7954, 0.7592], ["La", 0.8993, 0.5536, 0.7363], ["O", 0.9143, 0.4776, 0.3721], ["O", 0.6935, 0.3448, 0.2937], ["La", 0.8609, 0.9654, 0.3145], ["La", 0.2248, 0.1755, 0.6042], ["O", 0.3642, 0.127, 0.27], ["O", 0.7615, 0.7096, 0.3249], ["O", 0.5778, 0.042, 0.8111], ["O", 0.5326, 0.0752, 0.376], ["La", 0.4655, 0.1758, 0.8251], ["La", 0.8488, 0.8619, 0.6835], ["O", 0.4352, 0.6903, 0.5893], ["N", 0.4729, 0.5423, 0.4921], ["O", 0.6591, 0.9188, 0.2616], ["La", 0.2113, 0.9103, 0.705], ["O", 0.2615, 0.7879, 0.7738], ["La", 0.3023, 0.3138, 0.4567], ["O", 0.1035, 0.1584, 0.5207], ["O", 0.7011, 0.5322, 0.6872], ["La", 0.5126, 0.8981, 0.8878], ["La", 0.9763, 0.2835, 0.5355], ["O", 0.818, 0.1444, 0.3373], ["O", 0.0734, 0.6852, 0.6647], ["La", 0.1776, 0.9092, 0.256], ["La", 0.2875, 0.7027, 0.3459], ["N", 0.0667, 0.0879, 0.875], ["N", 0.7953, 0.2843, 0.4647], ["O", 0.4749, 0.3239, 0.5908], ["O", 0.3794, 0.2879, 0.7058], ["La", 0.5615, 0.0789, 0.2869], ["O", 0.0915, 0.3152, 0.6193], ["La", 0.7961, 0.838, 0.8267], ["La", 0.5174, 0.5317, 0.7423], ["La", 0.6296, 0.5152, 0.273], ["O", 0.7071, 0.2094, 0.6067], ["La", 0.6448, 0.3301, 0.3898], ["O", 0.0183, 0.8005, 0.4846], ["La", 0.4643, 0.5016, 0.8807], ["O", 0.0906, 0.0398, 0.6762], ["O", 0.0735, 0.9471, 0.3291], ["O", 0.819, 0.7939, 0.5865], ["O", 0.7751, 0.036, 0.5253], ["O", 0.4634, 0.9275, 0.5072], ["O", 0.5252, 0.725, 0.8446], ["O", 0.2459, 0.0465, 0.7875], ["O", 0.1428, 0.4602, 0.3172], ["N", 0.3128, 0.3988, 0.8147], ["O", 0.9185, 0.7572, 0.8829], ["O", 0.244, 0.6893, 0.8825], ["La", 0.5892, 0.5753, 0.5733], ["O", 0.7623, 0.0087, 0.8779], ["La", 0.2744, 0.9521, 0.4829], ["La", 0.9687, 0.7432, 0.3753], ["La", 0.6274, 0.2842, 0.5304], ["O", 0.4492, 0.0123, 0.6857], ["O", 0.0537, 0.0884, 0.2463], ["O", 0.0574, 0.446, 0.7202], ["O", 0.6669, 0.5683, 0.8215], ["O", 0.8002, 0.9022, 0.4176], ["O", 0.7643, 0.5646, 0.4302], ["O", 0.3717, 0.6298, 0.7186], ["La", 0.9544, 0.5481, 0.4687], ["La", 0.6087, 0.6431, 0.4084], ["La", 0.6445, 0.0023, 0.4343], ["O", 0.864, 0.6071, 0.23], ["O", 0.0978, 0.5731, 0.5545], ["La", 0.8811, 0.2192, 0.6813], ["La", 0.2076, 0.5626, 0.6434], ["O", 0.1398, 0.4202, 0.4682], ["La", 0.9074, 0.9308, 0.5024], ["La", 0.1461, 0.8445, 0.8442], ["La", 0.2095, 0.5588, 0.7939], ["O", 0.471, 0.7563, 0.4117], ["La", 0.3335, 0.6542, 0.4961], ["O", 0.1886, 0.732, 0.427], ["O", 0.3633, 0.0021, 0.8834], ["La", 0.1612, 0.1883, 0.7582], ["La", 0.571, 0.2686, 0.6719], ["H", 0.8447, 0.5797, 0.193], ["H", 0.3482, 0.5048, 0.2327], ["H", 0.0379, 0.1274, 0.2142], ["H", 0.5881, 0.8425, 0.2409], ["H", 0.1358, 0.1934, 0.8712], ["H", 0.1911, 0.6324, 0.9125], ["H", 0.9731, 0.0774, 0.888], ["H", 0.1036, 0.0578, 0.9068]]}, "definitions": "The barrier for holes is the channel's valence edge less the insulator's, and that for electrons is the insulator's conduction edge less the channel's. By our own rule, the glass's valence edge passes over one filled level for every 20 anions, which in oxides usually puts it 0.2 to 0.7 eV under the highest, and with nitrogen can put it further. Its conduction edge passes over up to as many empty levels that are spread over fewer than ten atoms.", "notes_on_the_results": {"why_null": "Most of this design's stacks have no gap, so charge can cross their interfaces and pin the line-up. The mean barriers are left null, as are those of each stack with no gap."}, "run_times": ["r²SCAN and HSE06 on the channel in our DFT code, 2 runs (3 to 12 atoms): 8 to 30 s each on 16 vCPUs (AMD EPYC, Intel Xeon).", "melt, quench and vibrations of the glass with PET-MAD, 6 runs (90 atoms): 1,530 to 3,086 s each on 4 vCPUs (AMD EPYC).", "r²SCAN relaxation of the glass in our DFT code, 6 runs (90 atoms): 169 to 448 s each on 16 vCPUs (AMD EPYC, Intel Xeon).", "levels of the glass in our DFT code, once with HSE06 and twice with dielectric-dependent PBE0, 6 runs (90 atoms): 265 to 980 s each on 16 vCPUs (AMD EPYC, Intel Xeon).", "melt and quench of the film with PET-MAD, 16 runs (109 atoms): 1,573 to 3,059 s each on 4 vCPUs (AMD EPYC).", "relaxation of the sheet on the film with PET-MAD and D3, 16 runs (145 atoms): 234 to 602 s each on 4 vCPUs (AMD EPYC).", "r²SCAN+rVV10 relaxation of the stack in our DFT code, 16 runs (145 atoms): 86 to 331 s each on 16 vCPUs (AMD EPYC, Intel Xeon)."]}